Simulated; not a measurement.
{"formula": "LuOs3B2", "space_group": "P6/mmm", "property": "optical response and colour of a metal", "method": {"name": "r²SCAN", "program": "dft", "known_error": "In our tests on 21 metals, its reflectance near 633 nm missed the measured one by 4 percentage points in the median, but by 19 to 28 in copper, TiN and AuAl₂, and in an earlier test by 38 in VN."}, "notes": ["The spectrum is that of independent particles, without local fields or spin–orbit coupling. The free electrons' damping isn't calculated, but taken as 0.1 eV. The transitions between bands are smeared by 0.1 eV, and their lifetimes, which would smooth peaks and dips, are left out.", "The lowest plasmon is taken as the first energy at which ε₁ rises through zero with an ε₂ under 2, or under 5 if that zero is sharp. The strongest peak of energy loss can lie far higher."], "values": {"unscreened_plasma_energy_of_free_electrons_eV": 4.58, "least_unscreened_plasma_energy_over_polarisations_eV": 4.01, "polarisation_of_plasmon_and_onset": "along c", "lowest_plasmon_eV": 1.78, "interband_onset_eV": null, "width_of_clear_window_above_plasmon_eV": 0.0, "reflectance_percent": {"450 nm": 39, "550 nm": 51, "633 nm": 61, "650 nm": 61}, "permittivity_at_633_nm": {"ε1": -8.3, "ε2": 10}, "dip_in_reflectance": {"wavelength_nm": 460, "reflectance_percent": 39}, "interband_ε2": {"0.5 eV": 84, "0.75 eV": 43, "1 eV": 42, "1.25 eV": 36, "1.5 eV": 32, "2 eV": 9.7, "3 eV": 13, "5 eV": 9.7}, "plasmonic_quality_−ε1/ε2_at_633_nm": 0.82, "colour_CIELAB": {"L*": 77, "a*": 4, "b*": 14, "C*": 14}, "sunlight_absorbed_by_an_opaque_piece_percent": 37, "daylight_through_a_10_nm_film_percent": 37, "width_of_hyperbolic_range_eV": 0.0, "absorption_of_a_small_sphere_in_water_um2_per_um3": {"400 to 700 nm": 17, "700 to 1350 nm": 5.6}, "mean_interband_ε2_from_800_to_2500_nm": 43}, "structure": {"cell": {"a": 5.493, "c": 3.009}, "sites": [["Lu", "1a", 0, 0, 0], ["Os", "3g", 0.5, 0, 0.5], ["B", "2c", "1/3", "2/3", 0]], "relaxed_in": "r²SCAN", "starting_structure": "a measured one from the Crystallography Open Database"}, "ground_state": {"method": "r²SCAN", "program": "dft", "energy_above_hull_meV_per_atom": 89, "magnetic_order": "none"}, "notes_on_the_results": {"notes": ["A reflectance is a flat surface's at normal incidence, and the colour is that of its mirror reflection in daylight. They and ε are means over polarisations. The film is free-standing, and the sunlight is AM1.5G. The sphere is far smaller than the wavelength, and a value for a range is a mean over photon energy. The dip is the lowest clear local minimum from 390 to 750 nm, and its place is only rough.", "The crystal is so anisotropic that the film is calculated from the whole tensor of ε, and not from its mean. The film's value is the daylight that passes through flat grains which are much wider than the wavelength, averaged over all their orientations, for unpolarised light that falls face on. A single crystal 10 nm thick would pass 35 to 41%, depending on its orientation. A film whose grains are far smaller than its thickness would pass 37%, by Bruggeman's effective medium. We haven't tested either model of the grains against a measured film, and grains of a size between them can give a value outside both.", "The free electrons' plasma energy is 4.58 eV (4.0 across c and 5.5 along c). The plasmon is given for light polarised along c, where the crystal conducts best. With the transitions between bands, the lowest plasmon lies at 1.78 eV, where that polarisation's ε₁ rises through zero and ε₂, with the free electrons' part, is 3.9. With such a loss a zero counts only if its width is under a fifth of its energy, and this one's width is 0.17 eV, which depends on the assumed damping. By axis, the lowest plasmons are: none under 8 eV (a zero at 0.76 eV is too damped) across c and 1.78 eV along c.", "Up to 8 eV, the mean ε₂ of the transitions between bands has a local peak of 15 at 3.5 eV. For light polarised along c, the ε₂ of the transitions between bands is already over 1 at 0.3 eV, the lowest energy that is looked at, so no onset is given. It is over 1 at the plasmon, so no clear window, in which it would stay under 1, opens there.", "At 633 nm, by axis, ε is −16 + 12i across c and 6.2 + 7.2i along c. Depending on the polarisation, it reflects 76% across c and 30% along c, a contrast of 46 points.", "Between 0.5 and 5 eV, a small sphere of it in water absorbs with its most prominent peak at 1.71 eV, where its cross-section for each volume is 18 μm² per μm³ and ε is −3.0 + 4.0i for the polarisation that absorbs most. By 5 eV that cross-section has risen further, to 45. The sphere's plasmon needs ε₁ near −3.5 and a small ε₂.", "From 6.54 eV to 8 eV, the highest that is looked at, ε₁ is negative for one polarisation and positive for another, and that is the widest of several such stretches. But to count as hyperbolic it has to be larger in size than ε₂ in both, and no such range is 0.05 eV wide. Within that stretch it comes nearest at 7.16 eV, where ε is 1.8 + 6.0i across c and −1.5 + 8.5i along c."]}, "run_times": {"this_property": ["r²SCAN single point with independent-particle optics (6 atoms, 896 k-points, 46 empty bands): 24 min on 4 vCPUs (AMD EPYC)."]}}